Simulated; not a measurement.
{"formula": "YHf3Al8", "space_group": "R3m", "property": "Bader charges", "method": {"name": "r²SCAN, with Bader's analysis of the density", "program": "our DFT code", "known_error": "In our tests on over 100 crystals, our DFT code's and VASP's mean charges of an element differed by 0.01 e in the median, and by about 0.3 e at most, in perchlorates, where our DFT code's match a calculation with all the electrons."}, "notes": ["Sites are numbered by element in the order of the structure's list, and are given only where an element's atoms differ by 0.05 e or more.", "A Bader charge is not an oxidation state: in a salt it's usually smaller, and in an alloy it also counts how the atoms share the space.", "Our own script averages the atoms' charges, and gives any maximum of the density on a bond between two like atoms of a non-metal or metalloid to those atoms.", "Electrons between the atoms, as in an electride, count as an atom's unless the density has a maximum there.", "The values leave out spin–orbit coupling."], "structure": {"cell": {"a": 5.322, "c": 26.162}, "sites": [["Y", "3a", 0, 0, 0], ["Hf", "3a", 0, 0, 0.1266], ["Hf", "3a", 0, 0, 0.5007], ["Hf", "3a", 0, 0, 0.6223], ["Al", "3a", 0, 0, 0.3121], ["Al", "3a", 0, 0, 0.8129], ["Al", "9b", 0.1662, 0.8338, 0.3979], ["Al", "9b", 0.1676, 0.8324, 0.8944]], "relaxed_in": "r²SCAN", "starting_structure": "a calculated one from the Alexandria database"}, "values": {"mean_charges_e": {"Y": 1.36, "Hf": 0.87, "Al": -0.5}, "charges_of_unlike_sites_e": {"Hf1": 0.9, "Hf2": 0.91, "Hf3": 0.82, "Al1": -0.54, "Al2": -0.5, "Al3": -0.51, "Al4": -0.47}, "mean_basin_volumes_Å3": {"Y": 15.6, "Hf": 18.3, "Al": 17.9}}, "ground_state": {"method": "r²SCAN", "program": "our DFT code", "energy_above_hull_meV_per_atom": 30, "magnetic_order": "none"}, "run_times": {"this_property": ["Our DFT code, r²SCAN single point with Bader charges (12 atoms, 500 k-points): 40 s on 4 vCPUs (AMD EPYC)."]}}